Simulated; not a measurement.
{"formula": "Eu3Si2As4", "space_group": "P2_1/c", "property": "relaxed structure and formation energy", "method": {"name": "r²SCAN+rVV10", "program": "dft"}, "notes": ["A learned potential took the relaxation's first steps, and DFT finished it. No distortion of lower symmetry was looked for, except any that an order of spins or orbitals brings, so the crystal may be unstable against one.", "The hull is built from a list of measured and predicted phases of these elements, in the same method. Most of those were relaxed by a learned potential and then loosely by DFT, which in a few left the potential's cell as it was.", "The states at the Fermi level are averaged over about 0.1 eV.", "A label such as Eu1 counts that element's sites, in the structure's order.", "r²SCAN can make the volume of a compound of divalent Eu 5% too small."], "caution": "Some of these results are doubtful; see the notes after them.", "structure": {"cell": {"a": 7.388, "b": 17.722, "c": 7.249, "beta": 111.31}, "sites": [["Eu", "4e", 0.2267, 0.185, 0.0116], ["Eu", "4e", 0.2514, 0.064, 0.509], ["Eu", "4e", 0.2582, 0.5584, 0.4999], ["Si", "4e", 0.2098, 0.6291, 0.0325], ["Si", "4e", 0.3127, 0.7401, 0.9218], ["As", "4e", 0.01, 0.5619, 0.7544], ["As", "4e", 0.0371, 0.6878, 0.2268], ["As", "4e", 0.4943, 0.567, 0.2381], ["As", "4e", 0.4967, 0.6962, 0.7281]], "relaxed_in": "r²SCAN+rVV10", "before_relaxation": {"source": "a calculated one from the Materials Project", "space_group": "P2_1/c", "cell": {"a": 7.459, "b": 17.915, "c": 7.293, "beta": 111.46}, "sites": [["Eu", "4e", 0.226, 0.1848, 0.0117], ["Eu", "4e", 0.2516, 0.0639, 0.5088], ["Eu", "4e", 0.2581, 0.5582, 0.5005], ["Si", "4e", 0.2112, 0.6297, 0.0317], ["Si", "4e", 0.3122, 0.7399, 0.9208], ["As", "4e", 0.0112, 0.5625, 0.7564], ["As", "4e", 0.0402, 0.6879, 0.2251], ["As", "4e", 0.4923, 0.5674, 0.2376], ["As", "4e", 0.4947, 0.6972, 0.7269]]}}, "values": {"formation_energy_eV_per_atom": -1.023, "energy_above_hull_meV_per_atom": 0, "cohesive_energy_eV_per_atom": 4.25, "band_gap_eV": 0.0, "states_at_fermi_level_per_eV_per_atom": 0.35, "unenhanced_sommerfeld_coefficient_mJ_per_K2_per_mol_of_atoms": 0.83, "density_g_per_cm3": 6.1, "volume_Å3_per_atom": 24.56, "magnetic_order": "ferromagnetic", "kind_of_order_is_decided_in_this_method": true, "net_moment_μB_per_formula_unit": 20.97, "dimensions_of_bonding": 3, "is_polar": false, "nearest_neighbours_Å": {"Si–As": 2.34, "Eu–As": 3.01}, "neighbours": {"Eu1, Eu2 and Eu3": "6 As at 3.01 to 3.18 Å [EuAs₆ octahedron, angles 80 to 98°]", "Si1 and Si2": "3 As at 2.34 to 2.45 Å and 1 Si at 2.35 Å [SiAs₃, with angles of 111, 112, 114 and 116°]", "As1 and As3": "1 Si at 2.34 to 2.36 Å and 5 Eu at 3.01 to 3.06 Å", "As2 and As4": "2 Si at 2.38 to 2.45 Å (93 to 98° apart) and 4 Eu at 3.06 to 3.18 Å"}, "shortest_distances_of_other_pairs_Å": {"Eu–Si": 3.45}, "lowest_mixture_of_other_formulas": [{"formula": "Eu5Si2As6", "space_group": "Pbam", "share_of_atoms": 0.867, "formation_energy_eV_per_atom": -1.092, "structure_is_by_analogy": true}, {"formula": "SiAs", "space_group": "Cmc2_1", "share_of_atoms": 0.089, "formation_energy_eV_per_atom": -0.113, "structure_is_by_analogy": true}, {"formula": "Si", "share_of_atoms": 0.044}], "energy_above_that_mixture_meV_per_atom": -67}, "notes_on_the_results": {"notes": ["Through its 6 As, Eu1 shares edges with 8 Eu and 1 Si, and corners with 4 Eu (Eu–As–Eu 171 to 178°) and 8 Si. Through their 6 As, Eu2 and Eu3 each share edges with 9 Eu and 2 Si, and corners with 4 Eu (Eu–As–Eu 171 to 178°) and 4 Si. Through its 3 As, Si1 shares edges with 3 Eu, and corners with 8 Eu and 1 Si (Si–As–Si 93°). Through its 3 As, Si2 shares edges with 2 Eu, and corners with 8 Eu and 3 Si (Si–As–Si 93 to 98°).", "The formation energy is relative to distorted bcc Eu (antiferromagnetic in r²SCAN+rVV10), diamond Si and grey As.", "Learned potentials relaxed some other structures of this formula and put them higher, and DFT didn't calculate them, so one may still be lower. The nearest is in space group C2/c, and is estimated to lie about 10 meV per atom higher.", "The relaxed crystal is itself among the listed phases, one from the Materials Project, and the Materials Project or the COD lists a sample in its space group.", "It has no gap, as the valence and conduction bands overlap, by at least 0.10 eV. r²SCAN puts europium's filled 4f states too high, which often closes a gap, and then makes its magnetic order unreliable. In that functional the crystal's electrons nearly fill whole bands, so the real one may well be a semiconductor.", "r²SCAN+rVV10 can choose the wrong magnetic order in a metal."], "on_the_method": {"known_error": "On compounds with a large volume per atom in our tests, it missed measured formation enthalpies by 0.06 eV per atom and volumes by 1.7% on average. Its competing phases and elements may have used any of our builds. Put on one zero, their energies agreed within 0.13 meV per atom in nine of ten, but about one magnetic run in fifty ended in another state."}}, "run_times": {"relaxation_and_ground_state": ["The learned potential PET-OMat, first guess at the structure, which DFT may not use (36 atoms): 11 s on 4 vCPUs (AMD EPYC).", "r²SCAN+rVV10 single point, 78 runs (spin-polarised): from 28 s (36 atoms, 12 k-points) to 6.6 min (36 atoms, 96 k-points) on 16 vCPUs, summing to 2.8 h.", "r²SCAN+rVV10 relaxation (36 atoms, 60 k-points, spin-polarised, 5 steps): 2.8 min on 16 vCPUs (Intel Xeon).", "r²SCAN+rVV10 single point with band energies, 2 runs (36 atoms, 96 k-points, spin-polarised): 6.0 min (bands at 20 k-points) and 7.5 min (bands at 108 k-points) on 16 vCPUs (Intel Xeon).", "Together these used 49 vCPU-hours."]}}